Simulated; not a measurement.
{"formula": "InNbOCl4", "space_group": "C2", "property": "Bader charges", "method": {"name": "r²SCAN+rVV10, with Bader's analysis of the density", "program": "our DFT code", "known_error": "In our tests on over 100 crystals, our DFT code's and VASP's mean charges of an element differed by 0.01 e in the median, and by about 0.3 e at most, in perchlorates, where our DFT code's match a calculation with all the electrons."}, "notes": ["A Bader charge is not an oxidation state: in a salt it's usually smaller, and in an alloy it also counts how the atoms share the space.", "Our own script averages the atoms' charges, and gives any maximum of the density on a bond between two like atoms of a non-metal or metalloid to those atoms.", "The remaining notes are on the crystal's structure and ground state.", "The gap of a halide in r²SCAN+rVV10 is typically 25 to 35% too narrow, by our tests."], "values": {"mean_charges_e": {"In": 0.86, "Nb": 2.58, "O": -1.05, "Cl": -0.6}, "mean_basin_volumes_Å3": {"In": 26.9, "Nb": 10.4, "O": 14.6, "Cl": 28.3}}, "structure": {"cell": {"a": 12.034, "b": 3.962, "c": 7.314, "beta": 108.58}, "sites": [["In", "2a", 0, 0, 0], ["Nb", "2b", 0, 0.4936, 0.5], ["O", "2b", 0, 0.0482, 0.5], ["Cl", "4c", 0.1424, 0.5586, 0.337], ["Cl", "4c", 0.149, 0.5604, 0.8075]], "relaxed_in": "r²SCAN+rVV10", "starting_structure": "a calculated one from the Alexandria database"}, "ground_state": {"method": "r²SCAN+rVV10", "program": "our DFT code", "energy_above_hull_meV_per_atom": 66, "magnetic_order": "none"}, "run_times": {"this_property": ["Our DFT code, r²SCAN+rVV10 single point with Bader charges (7 atoms, 240 k-points): 45 s on 4 vCPUs (Intel Xeon)."]}}